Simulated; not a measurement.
{"formula": "Li2Ba3TaO6", "space_group": "P-3m1", "property": "band gap", "method": {"name": "HSE06, without phonons or spin–orbit coupling", "program": "dft", "known_error": "In our tests HSE06 left no gap in two magnets that are measured to have one of about 1 eV or more."}, "notes": ["The calculation keeps the crystal's symmetry, so it could miss a gap that needs orbitals or charges to order, or atoms to pair.", "The remaining notes are on the crystal's structure and ground state.", "Without a U, r²SCAN can turn an insulating oxide or halide with moments into a metal.", "r²SCAN can give a metal moments that are too large, or that the real one lacks, and can choose the wrong order."], "caution": "Some of these results are doubtful; see the notes after them.", "structure": {"cell": {"a": 5.842, "c": 6.963}, "sites": [["Li", "2d", "1/3", "2/3", 0.2338], ["Ba", "1a", 0, 0, 0], ["Ba", "2d", "1/3", "2/3", 0.6429], ["Ta", "1b", 0, 0, 0.5], ["O", "6i", 0.1598, 0.8402, 0.3304]], "relaxed_in": "r²SCAN", "starting_structure": "a calculated one from the Alexandria database"}, "values": {"band_gap_eV": 0.0}, "ground_state": {"method": "r²SCAN", "program": "dft", "energy_above_hull_meV_per_atom": 22, "band_gap_eV": 0.0, "band_gap_with_spin_orbit_eV": 0.0, "magnetic_order": "ferromagnetic", "kind_of_order_is_decided_in_this_method": false}, "notes_on_the_results": {"notes": ["Neither spin has a gap at the Fermi level in HSE06.", "HSE06's run for the gap ends with other moments than the ground state's: the net moment per formula unit goes from 0.83 to 0.52 μB.", "The remaining notes are on the crystal's structure and ground state.", "The magnetic order is undecided, since no order with opposed spins was tried.", "The ground state's Fermi level lies about 1.4 eV above a gap of about 1.3 eV, with 1 electron between them for every 12 atoms."]}, "run_times": {"this_property": ["HSE06 single point with band energies (12 atoms, 100 k-points, bands at 9 k-points, spin-polarised): 75 s on 16 vCPUs (Intel Xeon).", "PBEsol+U single point (12 atoms, 18 k-points, spin-polarised): 6 s on 4 vCPUs (Intel Xeon).", "HSE06 single point (12 atoms, 100 k-points, spin-polarised): 25 s on 16 vCPUs (Intel Xeon).", "Together these used 27 vCPU-minutes."]}}